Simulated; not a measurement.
{"formula": "Ti3AgZn4", "space_group": "Pmmm", "property": "electric field gradients and quadrupole couplings", "method": {"name": "r²SCAN", "program": "dft", "known_error": "In our tests on 74 crystals, none a known magnet or with a U, 83 quadrupole couplings lay typically 10% from the measured ones, but small ones can be far off, and in four salts with nearly degenerate d orbitals Fe's Mössbauer splittings were mostly 1.6 to 3 times too large."}, "notes": ["The gradients are for atoms at rest. Vzz is the tensor's principal value of largest size. A coupling is the size of eQVzz/h, for the isotope's tabulated quadrupole moment Q (Stone, IAEA, INDC(NDS)-0833, 2021). A site's number counts its element's sites in the structure's order.", "The gradients are those of the magnetic state, whose order, uneven filling of the orbitals or slight distortion can give a site a gradient or an asymmetry that the structure's symmetry forbids. Where it makes a site's atoms differ, the largest is given. An NQR line leaves out the hyperfine field of that order, which would split it.", "The remaining notes are on the crystal's structure and ground state.", "r²SCAN can give a metal moments that are too large, or that the real one lacks, and can choose the wrong order."], "caution": "Some of these results are doubtful; see the notes after them.", "values": {"sites": {"Ti1": {"Vzz_1e21_V_per_m2": 1.24, "asymmetry": 0.17, "isotope": "49Ti", "quadrupole_coupling_size_MHz": 7.4, "highest_NQR_line_MHz": 1.58}, "Ti2": {"Vzz_1e21_V_per_m2": -2.52, "asymmetry": 0.29, "isotope": "49Ti", "quadrupole_coupling_size_MHz": 15.1, "highest_NQR_line_MHz": 3.2}, "Ag": {"Vzz_1e21_V_per_m2": 6.77, "asymmetry": 0.29}, "Zn1": {"Vzz_1e21_V_per_m2": -1.2, "asymmetry": 0.97, "Vzz_axis": "along a", "isotope": "67Zn", "quadrupole_coupling_size_MHz": 3.55, "highest_NQR_line_MHz": 0.944}, "Zn2": {"Vzz_1e21_V_per_m2": -3.79, "asymmetry": 0.57, "Vzz_axis": "along c", "isotope": "67Zn", "quadrupole_coupling_size_MHz": 11.2, "highest_NQR_line_MHz": 3.17}, "Zn3": {"Vzz_1e21_V_per_m2": 1.93, "asymmetry": 0.53, "Vzz_axis": "along c", "isotope": "67Zn", "quadrupole_coupling_size_MHz": 5.69, "highest_NQR_line_MHz": 1.63}}}, "structure": {"cell": {"a": 3.272, "b": 4.366, "c": 8.672}, "sites": [["Ti", "1a", 0, 0, 0], ["Ti", "2r", 0, 0.5, 0.245], ["Ag", "1c", 0, 0, 0.5], ["Zn", "1f", 0.5, 0.5, 0], ["Zn", "1h", 0.5, 0.5, 0.5], ["Zn", "2s", 0.5, 0, 0.2553]], "relaxed_in": "r²SCAN", "starting_structure": "a calculated one from the Alexandria database"}, "ground_state": {"method": "r²SCAN", "program": "dft", "energy_above_hull_meV_per_atom": 102, "magnetic_order": "antiferromagnetic"}, "notes_on_the_results": {"notes": ["At Ti1, Ti2 and Ag, a coarser mesh of k-points may change the gradient by up to a quarter, or by 0.04 × 10²¹ V/m² where it is small.", "Where the asymmetry is near 1, Vzz's sign and axis say little."]}, "run_times": {"this_property": ["r²SCAN single point with electric field gradients, 2 runs (16 atoms, spin-polarised): 35 s (384 k-points) and 48 s (792 k-points) on 16 vCPUs (AMD EPYC)."]}}